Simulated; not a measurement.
{"property": "adsorption energy", "adsorbate": "Si2H6", "adsorbate_name": "disilane", "adsorbate_formula": "H6Si2", "surface": "bare TiN(100)", "series": ["Adsorption of Si2H6 on the metals, nitrides and oxides that meet in selective deposition, changing the surface"], "definition": "The energy of the slab with one adsorbate, less those of the relaxed clean slab and the free adsorbate, so that a negative one means binding. It has no zero-point, thermal or spin–orbit term.", "method": "Plane-wave PAW DFT, with a dipole correction and Gaussian smearing of 0.2 eV, extrapolated to none. r²SCAN+rVV10 relaxed the slabs at a cutoff of 570 eV with a shifted 2×2 mesh, and their energies are single points with a Γ-centred 3×3 mesh. rev-vdW-DF2, vdW-DF2 and RPBE each relaxed the lowest structure and its references again, with no search of its own (so a looser form may be lower in it) and with the slab scaled to its own lattice, at 510 eV (570 for vdW-DF2). The free adsorbate is in a box, at Γ with 0.01 eV of smearing. The DFT code's cutoffs are the middle of a smooth edge, and its single points have its search for lower electronic states. The slab's runs have no spin.", "slab": "The slab was cut from the bulk crystal, with 4 atomic layers. The lowest 2 are held at the bulk's places. Its cell has 52 Ti and 52 N, and one adsorbate on one side, which is 0.86 per nm².", "search": "The learned potential PET-MAD with D3 and another learned potential proposed poses from 240 starts and 48 further moves. DFT took a few steps in 10 trials, and went on to relax 2. The search was for the whole molecule, and didn't look for its reactions, whose products may lie much lower. Starts were put in contact, so a barrier may lie between the gas and a structure here.", "known_errors": "Against 5 measured energies of small molecules on RuO₂, IrO₂ and TiN, r²SCAN+rVV10 failed our check. It missed them by 0.47 eV on average (41% of their mean), mostly binding too strongly. The other methods' errors in the energies were 31% in rev-vdW-DF2, 17% in vdW-DF2 and 36% in RPBE. None of those adsorbates had Si. Against the RPA on its own structures, on Cu, Ru, Mo and TiN, r²SCAN+rVV10 bound molecules more strongly by 0.42 eV on average (44%, in 38 cases), and atoms and radicals by 0.45 eV (12%, in 17). rev-vdW-DF2 did so by 21% and 13%. In 70 random cases, two searches that were at least as thorough as this one differed by over 0.05 eV in five (by up to 1.2 eV, or about 50%), and in a sixth only one of them found a minimum with the molecule whole. So a lower structure is missed in a few per cent or more. In 25 cases, 1.3 to 2 times the area moved the energy by 0.02 eV on average (1%), and 0.19 at most. On ten metallic faces two more held layers moved CO's and O's energies by 0.06 eV on average (2%), and by 0.13 at most. ", "adsorption_energy_eV": {"r²SCAN+rVV10": -1.11, "rev-vdW-DF2": -0.86, "vdW-DF2": -0.29, "RPBE": 0.09}, "agreement": "The functionals disagree on the sign, which is negative only in r²SCAN+rVV10, rev-vdW-DF2 and vdW-DF2. They span 1.20 eV, or 108% of r²SCAN+rVV10's value.", "in_r²SCAN+rVV10": {"geometry": {"about": "A bond here is a distance within 0.4 Å of the sum of two covalent radii, or 0.3 Å with H.", "binding": "1 of its Si is bonded to 1 N of the surface; 2 of its H are each bonded to 1 Ti of the surface.", "bonds_to_the_surface": {"adsorbate Si (which had bonds to 3 H and 1 Si) to surface N (which had bonds to 5 Ti)": {"ang": [1.75], "bond_index_ICOBI": [0.79]}, "adsorbate H (which had bonds to 1 Si) to surface Ti (which had 5 N among its neighbours)": {"ang": [1.95, 1.95], "bond_index_ICOBI": [0.23, 0.23]}}, "height_of_its_lowest_Si_over_the_outermost_N_and_Ti_ang": 1.83, "its_most_changed_bonds_free_and_adsorbed_ang": {"Si–H": [[1.485, 1.667], [1.485, 1.666], [1.485, 1.526], [1.485, 1.511]], "Si–Si": [[2.335, 2.338]]}, "largest_move_in_the_slab_but_for_H_ang": {"Ti": 0.14}, "shortest_distance_to_its_periodic_images_ang": 6.41}, "parts_of_the_energy_eV": {"straining_the_slab": 0.44, "straining_the_adsorbate": 2.88, "between_its_periodic_images_without_the_slab": 0.0, "joining_the_two_in_those_shapes": -4.43}, "rVV10's_term_within_the_whole_eV": -0.4, "bader_charges_e": {"warning": "Some basins in these runs were ill defined or lay off the nuclei, so these charges are less sure than usual.", "net_on_the_adsorbate's_atoms": 0.08, "at_its_closest_bonds_before_and_after": {"adsorbate Si (which had bonds to 3 H and 1 Si)": [2.05, 2.32], "surface N (which had bonds to 5 Ti)": [-1.78, -2.08], "adsorbate H (which had bonds to 1 Si)": [-0.68, -0.69], "surface Ti (which had 5 N among its neighbours)": [1.84, 1.86]}}, "dipole_of_the_free_adsorbate_debye": 0.0, "work_function_clean_and_covered_eV": [2.78, 3.05], "d_band_centre_of_the_clean_site_from_the_fermi_level_eV": {"Ti": 0.83}, "other_relaxed_structures": [{"binding": "Its H is near enough to the surface's Ti for a long or partial bond.", "closest_bonds": ["adsorbate H (which had bonds to 1 Si) to surface Ti (which had 5 N among its neighbours), 2.22 Å"], "energy_from_the_same_zero_eV": -0.87}], "structure": {"about": "In Å, from the slab's nearest atom, with z along the outward normal.", "cell_ang": [[10.77, 0.0, 0.0], [0.0, 10.77, 0.0], [0.0, 0.0, 27.0]], "adsorbate": ["Si -0.14 -0.03 1.75", "H -0.43 1.61 1.78", "H 0.21 -1.66 1.78", "H -1.59 -0.31 2.15", "Si 1.74 0.34 3.08", "H 2.83 0.57 2.06", "H 2.19 -0.82 3.89", "H 1.71 1.58 3.90"], "nearest_atoms_of_the_slab": ["N 0.00 0.00 0.00", "Ti 0.41 -2.18 -0.09", "Ti -0.43 2.17 -0.09", "Ti 2.20 0.43 -0.13", "Ti -2.19 -0.43 -0.16", "N 4.17 0.84 -0.03", "N -1.68 -2.49 -0.04", "N -2.50 1.66 -0.04", "N 1.67 2.49 -0.02", "N 2.50 -1.66 -0.02", "N -0.84 4.15 0.00", "N 0.83 -4.15 0.00", "Ti 3.73 2.92 -0.18", "Ti 4.59 -1.26 -0.18", "N -4.16 -0.84 -0.01", "Ti -2.91 3.73 -0.17", "Ti -1.25 -4.58 -0.17", "Ti 0.01 0.00 -2.14"]}}, "as_the_other_functionals_relaxed_it": {"rev-vdW-DF2": {"lattice_longer_by_percent": 0.1, "bond_from_its_Si_to_N_ang": 1.77}, "vdW-DF2": {"lattice_longer_by_percent": 2.5, "bond_from_its_Si_to_N_ang": 1.78}, "RPBE": {"lattice_longer_by_percent": 1.2, "bond_from_its_Si_to_N_ang": 1.79}}, "orbital_levels_from_the_vacuum_eV": {"about": "An empty level within 1.2 eV of the vacuum is left out.", "r²SCAN+rVV10": {"free_adsorbate": {"highest_filled": -7.5}}}, "runs_below": "They are those on the slab with its adsorbate, and any that ran out of memory. The references' had like inputs, and are left out with their warnings. The first steps were stopped after six on purpose, which the DFT code can call a failure.", "run_times": ["relaxations with a learned potential, and not DFT (112 atoms): 23 s on one shared H100.", "search for poses with the learned potential PET-MAD-S 1.6.0 and D3 (112 atoms): 1,501 s on 16 vCPUs (AMD EPYC).", "r²SCAN+rVV10 first steps from several poses in the DFT code, 3 runs (112 atoms): 599 to 1,367 s each on 8 vCPUs (AMD EPYC, Intel Xeon).", "r²SCAN+rVV10 relaxation (112 atoms): 213 s on 8 vCPUs (Intel Xeon).", "r²SCAN+rVV10 single point, 2 runs (112 atoms): 291 to 588 s each on 16 vCPUs (AMD EPYC).", "run in the DFT code that needed more memory: 362 s on 8 vCPUs (AMD EPYC).", "rev-vdW-DF2 relaxation (112 atoms): 140 s on 8 vCPUs (AMD EPYC).", "rev-vdW-DF2 single point (112 atoms): 77 s on 16 vCPUs (Intel Xeon).", "vdW-DF2 relaxation (112 atoms): 247 s on 8 vCPUs (AMD EPYC).", "vdW-DF2 single point (112 atoms): 88 s on 16 vCPUs (AMD EPYC).", "RPBE relaxation (112 atoms): 197 s on 8 vCPUs (AMD EPYC).", "RPBE single point (112 atoms): 94 s on 16 vCPUs (AMD EPYC)."]}